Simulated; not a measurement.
{"formula": "CaGe2VO7", "space_group": "C2", "property": "effective masses", "method": {"name": "r²SCAN+U without spin–orbit coupling or phonons, as the bare bands' conductivity masses, averaged over each edge's carriers at 300 K", "program": "The DFT code and BoltzTraP2 26.3.1"}, "notes": ["A carrier's mass is the harmonic mean over directions.", "The distance to the next band is the least at one k-point, among the states within 0.1 eV of the edge.", "A density-of-states mass is that of one band with both spins which would hold as many carriers.", "The moments are held in their order, which a real crystal may have lost at 300 K. Another order, even of nearly the same energy, can halve or double a heavy mass.", "These masses can depend strongly on the U, and with the same U two codes differed by a quarter in one of our tests. Real carriers in such a crystal may hop as small polarons, which are left out.", "Coordinates of k are in the reciprocal axes of the conventional cell.", "The remaining notes are on the crystal's structure and ground state.", "r²SCAN+U can choose the wrong magnetic order, or give one to a crystal that really has none.", "A U can give moments to a compound with one d electron that really has none, as it does the metal SrVO₃, and VO₂, whose ions really pair."], "caution": "Some of these results are doubtful; see the notes after them.", "values": {"electron_mass_mₑ": 8.8, "electron_masses_by_direction_mₑ": {"at 9° from the normal to the ab plane": 5.5, "along b": 12, "at 9° from a": 14}, "electron_density_of_states_mass_mₑ": 5.5, "effective_density_of_conduction_states_at_300_K_per_cm3": 3.3e+20, "conduction_bottom_at": "zone-boundary point k = (0, 1, 0)", "distance_to_the_next_conduction_band_of_its_spin_eV": 0.03, "distance_to_the_conduction_bottom_of_the_other_spin_eV": 0.81, "hole_mass_mₑ": 19, "hole_masses_by_direction_mₑ": {"at 3° from [101]": 9.4, "at 18° from [10−1]": 33, "along b": 44}, "hole_density_of_states_mass_mₑ": 15, "effective_density_of_valence_states_at_300_K_per_cm3": 1.4e+21, "valence_top_at": "near k = (0.86, 0, −0.33)", "distance_to_the_next_valence_band_of_its_spin_eV": 1.06, "distance_to_the_valence_top_of_the_other_spin_eV": 1.15}, "structure": {"cell": {"a": 6.785, "b": 8.43, "c": 4.732, "beta": 99.27}, "sites": [["Ca", "2a", 0, 0, 0], ["Ge", "4c", 0.2238, 0.274, 0.4265], ["V", "2a", 0, 0.5997, 0], ["O", "2b", 0, 0.1833, 0.5], ["O", "4c", 0.1105, 0.7839, 0.257], ["O", "4c", 0.177, 0.4488, 0.2334], ["O", "4c", 0.2104, 0.6221, 0.7995]], "relaxed_in": "r²SCAN+U (U = 1 eV on V)", "starting_structure": "a calculated one from the Alexandria database"}, "ground_state": {"method": "r²SCAN+U", "program": "dft", "energy_above_hull_meV_per_atom": 63, "magnetic_order": "ferromagnetic"}, "notes_on_the_results": {"notes": ["HSE06 puts the valence top at zone-boundary point k = (0, 1, 0.5), so the holes' masses may differ from these.", "The gap of these bands, 1.50 eV, is well under HSE06's, 3.16, but HSE06 can overstate the gaps of such compounds, so either may be the nearer."], "on_the_method": {"known_error": "We have no test on magnets or on bands as narrow as its electrons' and holes', whose masses depend strongly on the functional and the U, and whose real carriers often hop as small polarons."}}, "run_times": {"this_property": ["r²SCAN+U single point with band energies, 5 runs (11 atoms, 384 k-points, spin-polarised): from 17 s (bands at 1 k-point) to 61 s (bands at 320 k-points) on 16 vCPUs (AMD EPYC), summing to 3.6 min.", "BoltzTraP2, band interpolation and Boltzmann transport (11 atoms, 3 bands, 392 irreducible k-points): 4 s on 4 vCPUs (AMD EPYC).", "Together these used 58 vCPU-minutes."]}}